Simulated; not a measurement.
{"material": "amorphous SiO₂/largely crystalline HfO₂ with an oxide layer of Ta, at 3.6×10¹⁴ cations/cm²", "family": "thinner and thicker dipole layers between amorphous silica and largely crystalline hafnia", "design": {"dopant": "Ta", "codopant": null, "share": 50, "cations": 4}, "added_cations_1e14_per_cm2": {"Ta": 3.63}, "method": "Learned potentials made this structure. NEP89 quenched the two films, and PET-MAD relaxed them, and then, with every mass set to 25 u, melted the middle of the stack at 5000 K, held it at 3200 K for 4.5 ps, cooled it to 1400 K in 9 ps and then to 100 K, and relaxed it. r²SCAN at 500 eV (PAW, Γ point, dipole correction) then relaxed it for up to 12 steps, towards 0.12 eV/Å. Atoms tagged 0 stayed where the potentials put them, and those tagged 2 moved as one body. The undoped stacks' and crystalline oxides' values were calculated beforehand in the DFT code, with the same PAW files. A threshold shift is the vacuum step of a blank, which is the same stack with a layer of HfO₂, less this stack's. The blank's layer has as many cations as this one. What HSE06 adds to the blank is taken from a blank with eight. No cell was tested for whether bonds still join the silica to the hafnia.", "check_against_measurements": "At this dose the method failed its check. With La, Al and Y, mean shifts from the blank were 0.165 V off, where predicting no shift gives 0.166, though the three came out in the measured order. From the stack with no layer, which wasn't the check's zero, they were 0.05 V off. The measured values were interpolated or scaled from other doses, and the other elements and quantities are unchecked at this one. Measured with Ta alone, in other stacks: about +0.1 V from a cap of unknown dose (Sato et al., VLSI Symposium 2008).", "limits": "There is no silicon channel, gate metal or fixed charge, and the layer was put at the interface by hand. The potentials have no explicit long-range electrostatics. PET-MAD's energies favour large dipoles more than r²SCAN's do, so it probably exaggerates differences between layers. The slab's free faces can set its gap. The melt's height is fixed by an assumed volume for each oxide, which the added thickness mostly repeats.", "note": "This is one small glass. Its step scatters from glass to glass by 0.6 to 1.2 V, depending on the layer, so only the mean of many is a prediction. A state's shares are as the DFT code divides it among the atoms, and another division would give other shares.", "zero_of_the_shifts": "The blank only adds HfO₂ to HfO₂, which should shift nothing, yet its vacuum step lies 0.21 ± 0.05 V from that of the stack with no layer, for an unknown cause. So the zero of these shifts is unsure by about that much, and those from the blank were mostly more negative than the measured ones.", "threshold_shift_of_all_cells_V": {"mean": -0.264, "standard_error": 0.068, "cells": 128, "mean_from_the_stack_with_no_layer": -0.051}, "r2SCAN": {"vacuum_step_hafnia_less_silica_eV": -1.457, "slab_gap_eV": 3.9, "highest_filled_state_shares": {"Si": 0.0, "O": 0.94, "Hf": 0.02, "Ta": 0.04}, "lowest_empty_state_shares": {"Si": 0.0, "O": 0.36, "Hf": 0.17, "Ta": 0.48}, "threshold_shift_V": -0.255, "largest_force_left_eV_per_angstrom": 0.087, "dopants": {"Ta": {"effective_coordination_number": 4.92, "oxygen_bond_angstrom": 1.928, "share_of_its_oxygens_on_Si": 0.06, "share_of_its_oxygens_on_Hf": 0.72}}, "Si_O_Si_bridges": 46, "oxygens_on_one_Si": 4, "O_O_bonds": 0}, "structure_from_the_learned_potentials": {"cell_angstrom": [10.5, 10.5, 29.0], "elements": "Si O Si O O O O Si Si Si O Si Si O O O O O Si O O O Si Si O O Si O O Si Si O Si O O O O O Si O O Si O O O O O Si Si O O O O Si Si O O O O O O Si Si O O O O Si O Si O O O Hf Hf O Hf Hf O Hf Hf O O O O O O O O O Hf Hf Hf O O O O O O O Hf Hf Hf Hf O O O O Hf O O O Hf O O Hf O O O O O Hf O O O O O Hf O O O O Hf O Hf Hf Hf Hf O O O O O Hf O Ta O O Ta O O O Ta O O O Ta O", "tags": "11111001000011011001110101010110000100111000010100101100000111001011101122211121121121111122211112121112121211111212221211212212111211111211122111111111111111", "positions_angstrom": [[6.356, 6.941, 9.871], [0.337, 6.316, 15.177], [1.868, 4.493, 10.84], [3.315, 0.987, 12.268], [7.175, 0.374, 9.974], [4.228, 0.771, 6.266], [3.615, 0.023, 8.62], [10.052, 6.152, 10.339], [8.544, 1.323, 6.382], [1.654, 8.799, 6.886], [7.317, 7.693, 6.363], [6.32, 3.353, 6.418], [7.618, 4.549, 11.105], [7.137, 3.27, 10.252], [10.498, 6.438, 8.807], [6.696, 5.893, 11.074], [9.022, 4.928, 10.409], [3.289, 8.769, 6.717], [4.272, 9.977, 7.235], [6.497, 8.468, 10.3], [10.264, 9.478, 12.555], [1.984, 5.765, 17.434], [1.027, 1.058, 6.097], [5.79, 3.014, 9.426], [3.034, 5.487, 8.283], [4.812, 2.064, 10.301], [7.544, 6.204, 7.005], [9.424, 7.483, 10.997], [8.376, 9.32, 8.246], [4.79, 1.532, 11.854], [8.728, 2.887, 13.245], [3.107, 3.1, 7.392], [0.102, 6.146, 7.227], [7.594, 2.522, 5.833], [7.888, 10.376, 5.966], [8.717, 1.478, 12.416], [9.104, 5.886, 6.698], [1.35, 9.315, 8.428], [1.986, 1.621, 11.67], [9.711, 0.218, 10.286], [0.799, 5.626, 11.255], [2.081, 4.222, 7.927], [1.308, 1.248, 7.702], [0.946, 4.78, 6.92], [2.177, 1.953, 5.319], [2.1, 3.258, 11.865], [8.712, 1.345, 8.026], [6.72, 9.824, 11.138], [7.343, 9.203, 6.966], [6.665, 4.953, 6.425], [5.022, 2.776, 12.863], [1.139, 9.95, 5.839], [5.683, 0.209, 11.972], [4.042, 5.577, 9.503], [8.544, 0.18, 9.15], [5.803, 9.532, 7.358], [6.145, 2.661, 7.896], [0.892, 7.412, 6.577], [7.179, 6.339, 8.584], [7.731, 3.998, 12.613], [1.481, 3.833, 9.4], [9.873, 0.435, 11.918], [2.012, 0.276, 8.814], [4.918, 3.121, 5.581], [3.28, 5.277, 10.894], [10.025, 1.533, 5.737], [1.81, 1.041, 10.185], [9.124, 8.345, 12.341], [5.122, 4.449, 9.265], [3.613, 2.255, 6.092], [4.776, 6.979, 9.506], [5.593, 8.452, 13.374], [2.038, 9.6, 21.832], [9.044, 7.929, 22.963], [0.305, 5.492, 21.354], [9.31, 3.083, 18.53], [9.098, 2.627, 20.747], [5.628, 1.716, 16.581], [9.053, 4.503, 21.86], [2.24, 6.885, 15.803], [5.498, 7.389, 19.046], [7.294, 6.684, 23.09], [8.345, 2.565, 14.765], [7.458, 0.982, 20.471], [5.542, 1.537, 22.537], [3.677, 1.154, 16.879], [5.476, 9.455, 17.938], [10.047, 8.922, 15.881], [0.676, 1.228, 12.454], [5.512, 1.449, 18.725], [3.785, 0.201, 22.37], [7.286, 0.201, 22.381], [5.541, 7.937, 22.956], [3.824, 6.126, 19.442], [3.819, 3.499, 20.375], [2.268, 2.918, 14.96], [1.8, 0.219, 18.099], [3.796, 9.123, 23.673], [5.547, 0.276, 15.193], [9.044, 1.533, 22.553], [7.112, 10.422, 18.744], [0.814, 4.401, 14.579], [1.809, 1.926, 16.737], [3.804, 5.496, 21.353], [0.392, 8.568, 19.235], [2.043, 1.537, 22.535], [7.998, 5.574, 15.544], [2.033, 7.03, 21.156], [8.816, 2.37, 16.668], [3.604, 0.944, 20.453], [7.524, 0.889, 17.011], [3.881, 7.996, 15.563], [2.026, 2.587, 20.788], [5.555, 4.509, 21.85], [0.271, 6.043, 19.408], [0.283, 0.199, 22.38], [5.535, 7.029, 21.15], [3.794, 6.682, 23.093], [4.804, 3.442, 15.898], [0.29, 9.119, 23.681], [5.651, 6.283, 17.294], [3.796, 0.013, 18.635], [7.284, 9.122, 23.681], [7.123, 8.617, 19.621], [2.054, 4.507, 21.851], [0.295, 6.678, 23.099], [7.282, 3.518, 20.38], [7.309, 5.493, 21.352], [0.356, 3.716, 20.302], [7.247, 8.237, 15.73], [10.163, 3.656, 13.243], [5.543, 9.602, 21.821], [4.042, 3.93, 14.14], [3.58, 8.611, 19.257], [0.413, 4.366, 18.265], [8.898, 7.664, 19.22], [5.561, 2.616, 20.743], [2.04, 7.932, 22.961], [1.867, 3.0, 18.402], [0.136, 3.63, 16.337], [0.287, 1.273, 20.612], [9.047, 7.026, 21.155], [9.038, 9.596, 21.835], [2.051, 7.288, 19.014], [8.978, 9.671, 18.32], [8.932, 7.353, 15.557], [7.289, 6.175, 19.452], [7.903, 9.391, 12.135], [6.306, 5.034, 16.086], [9.212, 6.898, 17.435], [1.691, 8.304, 17.145], [10.469, 0.984, 16.65], [5.525, 8.869, 15.05], [8.936, 7.415, 13.615], [5.395, 5.367, 14.471], [2.594, 5.411, 14.307], [0.251, 9.627, 17.522], [6.995, 3.402, 16.939]]}, "structure_after_r2SCAN": {"cell_angstrom": [10.5, 10.5, 29.0], "elements": "Si O Si O O O O Si Si Si O Si Si O O O O O Si O O O Si Si O O Si O O Si Si O Si O O O O O Si O O Si O O O O O Si Si O O O O Si Si O O O O O O Si Si O O O O Si O Si O O O Hf Hf O Hf Hf O Hf Hf O O O O O O O O O Hf Hf Hf O O O O O O O Hf Hf Hf Hf O O O O Hf O O O Hf O O Hf O O O O O Hf O O O O O Hf O O O O Hf O Hf Hf Hf Hf O O O O O Hf O Ta O O Ta O O O Ta O O O Ta O", "tags": "11111001000011011001110101010110000100111000010100101100000111001011101122211121121121111122211112121112121211111212221211212212111211111211122111111111111111", "positions_angstrom": [[6.378, 6.872, 9.901], [0.412, 5.977, 15.229], [1.858, 4.458, 10.852], [3.323, 0.94, 12.254], [7.21, 0.326, 10.037], [4.228, 0.771, 6.266], [3.615, 0.023, 8.62], [10.047, 6.105, 10.33], [8.544, 1.323, 6.382], [1.654, 8.799, 6.886], [7.317, 7.693, 6.363], [6.32, 3.353, 6.418], [7.66, 4.469, 11.127], [7.14, 3.215, 10.264], [10.498, 6.438, 8.807], [6.732, 5.81, 11.09], [9.045, 4.851, 10.391], [3.289, 8.769, 6.717], [4.272, 9.977, 7.235], [6.557, 8.395, 10.312], [10.294, 9.381, 12.525], [2.114, 5.373, 17.442], [1.027, 1.058, 6.097], [5.793, 2.969, 9.436], [3.034, 5.487, 8.283], [4.85, 1.963, 10.289], [7.544, 6.204, 7.005], [9.385, 7.408, 11.001], [8.376, 9.32, 8.246], [4.821, 1.407, 11.83], [8.77, 2.757, 13.272], [3.107, 3.1, 7.392], [0.102, 6.146, 7.227], [7.594, 2.522, 5.833], [7.888, 10.376, 5.966], [8.746, 1.382, 12.392], [9.104, 5.886, 6.698], [1.35, 9.315, 8.428], [1.992, 1.579, 11.666], [9.74, 0.168, 10.262], [0.791, 5.594, 11.253], [2.081, 4.222, 7.927], [1.308, 1.248, 7.702], [0.946, 4.78, 6.92], [2.177, 1.953, 5.319], [2.085, 3.21, 11.874], [8.712, 1.345, 8.026], [6.764, 9.729, 11.168], [7.343, 9.203, 6.966], [6.665, 4.953, 6.425], [5.128, 2.612, 12.859], [1.139, 9.95, 5.839], [5.646, 0.041, 11.97], [4.032, 5.544, 9.521], [8.544, 0.18, 9.15], [5.803, 9.532, 7.358], [6.145, 2.661, 7.896], [0.892, 7.412, 6.577], [7.179, 6.339, 8.584], [7.802, 3.895, 12.632], [1.489, 3.816, 9.399], [9.903, 0.342, 11.896], [2.012, 0.276, 8.814], [4.918, 3.121, 5.581], [3.263, 5.243, 10.905], [10.025, 1.533, 5.737], [1.811, 1.049, 10.174], [9.148, 8.245, 12.373], [5.088, 4.388, 9.313], [3.613, 2.255, 6.092], [4.795, 6.929, 9.558], [5.687, 8.215, 13.407], [2.163, 9.165, 21.885], [9.169, 7.493, 23.016], [0.43, 5.057, 21.407], [9.426, 2.671, 18.578], [9.217, 2.196, 20.804], [5.751, 1.362, 16.65], [9.178, 4.067, 21.913], [2.344, 6.553, 15.84], [5.613, 6.988, 19.111], [7.42, 6.248, 23.144], [8.428, 2.346, 14.791], [7.569, 0.56, 20.53], [5.667, 1.101, 22.59], [3.805, 0.821, 16.959], [5.596, 9.068, 17.967], [10.155, 8.583, 15.94], [0.71, 1.118, 12.456], [5.635, 1.046, 18.793], [3.91, -0.234, 22.423], [7.411, -0.235, 22.434], [5.666, 7.502, 23.009], [3.943, 5.705, 19.497], [3.944, 3.062, 20.438], [2.388, 2.599, 15.033], [1.935, -0.194, 18.118], [3.922, 8.688, 23.726], [5.66, -0.06, 15.26], [9.17, 1.097, 22.606], [7.23, 10.023, 18.785], [0.907, 4.07, 14.657], [1.929, 1.53, 16.776], [3.93, 5.06, 21.406], [0.517, 8.153, 19.302], [2.168, 1.101, 22.588], [8.117, 5.235, 15.564], [2.158, 6.594, 21.209], [8.924, 2.011, 16.696], [3.726, 0.503, 20.504], [7.65, 0.524, 17.064], [3.997, 7.648, 15.614], [2.153, 2.156, 20.848], [5.68, 4.074, 21.903], [0.403, 5.612, 19.453], [0.409, -0.237, 22.433], [5.66, 6.594, 21.203], [3.919, 6.246, 23.146], [4.978, 3.085, 15.911], [0.415, 8.683, 23.734], [5.788, 5.908, 17.366], [3.914, -0.391, 18.675], [7.409, 8.686, 23.734], [7.227, 8.221, 19.676], [2.179, 4.071, 21.904], [0.42, 6.242, 23.152], [7.407, 3.092, 20.441], [7.434, 5.058, 21.405], [0.477, 3.275, 20.362], [7.345, 7.873, 15.748], [10.217, 3.497, 13.282], [5.668, 9.166, 21.874], [4.141, 3.658, 14.212], [3.699, 8.2, 19.292], [0.537, 3.931, 18.33], [9.012, 7.279, 19.287], [5.692, 2.181, 20.802], [2.166, 7.497, 23.014], [1.985, 2.568, 18.458], [0.242, 3.256, 16.4], [0.412, 0.829, 20.664], [9.172, 6.59, 21.208], [9.163, 9.161, 21.888], [2.171, 6.868, 19.055], [9.102, 9.3, 18.429], [9.043, 7.01, 15.575], [7.424, 5.764, 19.514], [7.916, 9.292, 12.202], [6.435, 4.674, 16.149], [9.297, 6.595, 17.475], [1.799, 7.917, 17.213], [10.572, 0.615, 16.73], [5.633, 8.538, 15.1], [9.063, 7.28, 13.64], [5.472, 5.091, 14.579], [2.669, 5.093, 14.348], [0.357, 9.24, 17.592], [7.127, 3.046, 17.02]]}, "run_times": ["melt and quench of 2 cells with the learned potential PET-MAD, 64 runs (158 atoms): 1,997 to 5,531 s each on 4 vCPUs (AMD EPYC, Intel Xeon).", "r²SCAN relaxation, 128 runs (158 atoms): 118 to 1,079 s each on 16 vCPUs (AMD EPYC, Intel Xeon).", "HSE06 single point, 4 runs (158 atoms): 459 to 984 s each on 16 vCPUs (AMD EPYC, Intel Xeon)."]}